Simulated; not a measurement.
{"formula": "Ba2TaN3", "space_group": "Cmcm", "property": "orbital make-up of the electronic states", "method": {"name": "r²SCAN, with Löwdin's projections of the states", "program": "our DFT code", "known_error": "In our tests on 61 crystals, our DFT code and VASP agreed within 0.05 eV on a centre and 1 point on a share nine times in ten, but another choice of orbitals often changes a share by 10 to 60% of itself, and typically moves a centre by 0.1 eV, or by 0.3 for an early metal's d and 0.7 for a metal's p."}, "notes": ["Our DFT code projects the states on free atoms' orbitals, made orthogonal by Löwdin's method, and our own script averages over energy, so counts and shares are approximate.", "A shell's centre is the mean energy of the middle 80% of its filled states, over all its element's atoms, and its marks are the means around their 10% and 90% points. Its count includes its share of the bonds, so a formally empty shell has one too.", "What a shell has below the lowest energy that is counted, as in the 2s bands of N, O and F, is left out, so its count can be short.", "Energies are from the valence-band top, and states are counted down to −12 eV, or −17 for Ba 5p. A shell may have gaps between its marks, so its centre is a mean and needn't be a level. Weight in a distant band can pull a mark far out, and the centre too.", "The shares of the highest filled and the lowest empty state are means over any states that are degenerate with them. Those within 0.3 eV can differ, since a flatter band nearby can outweigh that state.", "The rest of the states lies in shells that aren't named, such as most elements' outer s, or in no orbital, as between the atoms. Most metals' empty p shells aren't projected on, so their neighbours' counts and shares take in part of that weight.", "The empty d shell of Ba is projected on for the shares, and not for the counts.", "The d shell of Ba is wide enough to take in part of the neighbours' states, so its weight in the filled states can be too high.", "These states are calculated without spin–orbit coupling, which would split Ba 5p and Ta 5d.", "The remaining notes are on the crystal's structure and ground state.", "One of its competing phases is an azide, and r²SCAN makes azides too stable beside N₂. So an azide can seem stable though the real one would release energy by giving off N₂.", "The gap in r²SCAN is typically 20 to 30% too narrow, by our tests."], "values": {"filled_shells": {"Ba 5p": {"electrons_per_atom": 5.9, "centre_eV": -12.15, "lower_mark_eV": -13.5, "upper_mark_eV": -11.1}, "Ta 5d": {"electrons_per_atom": 3.1, "centre_eV": -2.77, "lower_mark_eV": -5.8, "upper_mark_eV": -1.5}, "N 2p": {"electrons_per_atom": 4.4, "centre_eV": -1.7, "lower_mark_eV": -3.5, "upper_mark_eV": -0.3}}, "shares_within_0.3_eV_of_the_valence_band_top_percent": {"N 2p": 85, "Ba 5d": 10, "Ta 5d": 1, "the rest": 5}, "shares_within_0.3_eV_of_the_conduction_band_bottom_percent": {"Ba 5d": 78, "Ta 5d": 11, "N 2p": 8, "the rest": 3}, "shares_of_the_highest_filled_state_percent": {"N 2p": 90, "Ba 5d": 4, "the rest": 6}, "shares_of_the_lowest_empty_state_percent": {"Ba 5d": 79, "Ta 5d": 10, "N 2p": 9, "the rest": 2}}, "structure": {"cell": {"a": 12.112, "b": 6.783, "c": 6.166}, "sites": [["Ba", "8g", 0.154, 0.2842, 0.25], ["Ta", "4c", 0, 0.8219, 0.25], ["N", "4a", 0, 0, 0], ["N", "8g", 0.1348, 0.672, 0.25]], "relaxed_in": "r²SCAN", "starting_structure": "a guess, made by putting other elements into another crystal's structure, and relaxing or resizing it with learned potentials"}, "ground_state": {"method": "r²SCAN", "program": "our DFT code", "energy_above_hull_meV_per_atom": 35, "magnetic_order": "none"}, "notes_on_the_results": {"notes": ["The highest energy at which Ba 5p holds most of the states is −10.66 eV, and the next band begins 6.60 eV above that.", "The remaining notes are on the crystal's structure and ground state.", "The crystal lies 35 meV per atom above another structure of this formula, one from the Materials Project in space group C2/c."]}, "run_times": {"this_property": ["Our DFT code, r²SCAN single point with density of states, 2 runs (12 atoms, 100 k-points, 900-point k-mesh for the density of states): 18 to 21 s each on 16 vCPUs (AMD EPYC).", "Of these, the runs added for the analysis of the shells (methods run: r²SCAN) used 4.8 vCPU-minutes.", "Of these, the runs added for the analysis of the band edges (methods run: r²SCAN) used 5.6 vCPU-minutes.", "A calculation may also rest on runs that weren't added for it."]}}